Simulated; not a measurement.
{"formula": "SrFeSn(PO4)3", "space_group": "R-3", "property": "refractive index and optical absorption", "method": {"name": "r²SCAN+U by independent particles, moved to HSE06's gap, without excitons, local fields, phonons or spin–orbit coupling", "program": "dft", "known_error": "We have no test on magnets, and in our tests on 54 other crystals with direct gaps over 1.2 eV, it missed the refractive index measured below the gap by 3% on average."}, "notes": ["In a magnet one shift for all transitions is crude, and those within an ion's own shell, which colour many such crystals, are missing.", "The onsets share the error of HSE06's gap. In our tests on 44 magnetic insulators of 3d metals, HSE06 missed the measured gap, mostly an edge of absorption, by 0.7 eV on average, and was usually too wide.", "Coordinates of k are in the reciprocal axes of the conventional cell.", "The remaining notes are on the crystal's structure and ground state.", "In our tests on oxides, the gap in r²SCAN with a U missed measured ones by 0.5 eV on average, and was about as often too wide as too narrow.", "r²SCAN+U can choose the wrong magnetic order, or give one to a crystal that really has none."], "caution": "The crystal's structure or ground state is in some doubt; see the notes after the results.", "structure": {"cell": {"a": 8.45, "c": 22.947}, "sites": [["Sr", "3a", 0, 0, 0], ["Sr", "3b", 0, 0, 0.5], ["Fe", "6c", 0, 0, 0.1513], ["Sn", "6c", 0, 0, 0.3516], ["P", "18f", 0.0024, 0.292, 0.7513], ["O", "18f", 0.0134, 0.2108, 0.6924], ["O", "18f", 0.0203, 0.829, 0.5885], ["O", "18f", 0.062, 0.8417, 0.1981], ["O", "18f", 0.0618, 0.8566, 0.9071]], "relaxed_in": "r²SCAN+U (U = 2.5 eV on Fe)", "starting_structure": "a calculated one from the Open Quantum Materials Database"}, "values": {"refractive_index_at_long_wavelengths": 1.68, "electronic_permittivity": 2.82, "refractive_index_at_589_nm": 1.71, "refractive_index_at_589_nm_by_polarisation": {"across c": 1.7, "along c": 1.72}, "birefringence_at_long_wavelengths": 0.023, "birefringence_at_589_nm": 0.023, "abbe_number": 38, "onset_of_direct_absorption_at_1_per_μm_eV": 4.32, "onset_above_band_gap_eV": 0.02, "onset_of_direct_absorption_at_10_per_μm_eV": 4.57, "direct_absorption_at_589_nm_per_μm": 0, "efficiency_of_an_ideal_solar_cell_0.5_μm_thick_by_direct_absorption_percent": 0.0}, "ground_state": {"method": "r²SCAN+U", "program": "dft", "energy_above_hull_meV_per_atom": 6, "magnetic_order": "antiferromagnetic"}, "notes_on_the_results": {"notes": ["Every transition is moved up by 1.16 eV, which makes the least direct gap 4.32 eV, as in HSE06. That is also its band gap, to within 0.02 eV.", "The transition across r²SCAN+U's least direct gap, at the zone-boundary point k = (0, 0.5, 1), is weak: its Kane energy 2|p|²/m is 0.04 eV, as a mean over polarisations (0.03 across c and 0.05 along c). That is summed over the 3 transitions within about 0.03 eV of the lowest. No transition at that point up to 3.0 eV higher has a mean Kane energy of 1 eV.", "Up to 11 eV, the mean ε₂, smoothed, has peaks of 0.99 at 4.8 eV, 1.3 at 5.6 eV, 1.0 at 7.2 eV and 1.0 at 8.1 eV.", "The remaining notes are on the crystal's structure and ground state.", "Started from a learned potential's guess instead, DFT relaxes the crystal into another form, with space group R-3 and 13.02 Å³ per atom, which is 3 meV per atom lower."]}, "run_times": {"this_property": ["HSE06 single point with band energies (36 atoms, 16 k-points, bands at 3 k-points, spin-polarised): 2.7 min on 16 vCPUs (AMD EPYC).", "r²SCAN+U single point with independent-particle optics, 2 runs (36 atoms, 98 k-points, spin-polarised): 82 s (1 k-point for the optics, 75 empty bands) and 23 min (124 empty bands) on 16 vCPUs (AMD EPYC).", "Together these used 7.2 vCPU-hours."]}}